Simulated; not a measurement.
{"series": "As on Ga's site in GaP, at each charge, as a scatterer of heat", "what_changes": "the charge", "about": "These values are gathered from the members' own records, and the series may have further members that aren't given here. A pair of members is compared in the methods that have both. The methods disagree on it if two put it in opposite orders, each by more than any stated margin, and it's otherwise too close to tell if one is within that margin. Signs are counted likewise. A percentage is null where the mean size is within the margin. Agreement between methods doesn't show that they're right.", "quantities": [{"quantity": "the thermal resistivity that 1e20 defects per cm³ add at 300 K, in m K/kW", "methods_and_checks": ["Each value is from VASP's force constants in that method, our T-matrix for one defect, and phono3py's Boltzmann equation, with our own sum over the three lowest branches. HSE06 and PBEsol take part of their force constants from r²SCAN, so the three aren't independent. Scattering by free carriers is left out, and for dopants that give them the measured added resistivity is typically four times r²SCAN's. For other impurities r²SCAN's is typically off by a factor of 1.6, either way. Both missed our pass mark of 1.5. Defects nearly always lower the conductivity, so the tally of signs says little here."], "members": [{"member": "a charge of +2", "r²SCAN": 2.77, "HSE06": 2.67, "PBEsol": 3.14}, {"member": "a charge of 0", "note": "It's rough in HSE06 and PBEsol, for a reason that its own record gives.", "r²SCAN": 27.5, "HSE06": 27.5, "PBEsol": 25.2}], "agreement": {"all methods": {"on_each_member's_sign": {"agree": 2, "disagree": 0}, "on_each_pair's_order": {"agree": 1, "disagree": 0}}, "HSE06 against r²SCAN": {"on_each_member's_sign": {"agree": 2, "disagree": 0}, "on_each_pair's_order": {"agree": 1, "disagree": 0}, "mean_difference": -0.05, "mean_absolute_difference_as_percent_of_the_mean_size": 0.3, "mean_absolute_difference_in_changes_between_members_as_percent_of_their_mean_size": 0.4}, "PBEsol against r²SCAN": {"on_each_member's_sign": {"agree": 2, "disagree": 0}, "on_each_pair's_order": {"agree": 1, "disagree": 0}, "mean_difference": -0.965, "mean_absolute_difference_as_percent_of_the_mean_size": 8.8, "mean_absolute_difference_in_changes_between_members_as_percent_of_their_mean_size": 10.8}}}, {"quantity": "the fall in the conductivity, as a mean over directions, at 300 K with 1e20 defects per cm³, in per cent", "methods_and_checks": ["Each value is from VASP's force constants in that method, our T-matrix for one defect, and phono3py's Boltzmann equation, with our own sum over the three lowest branches. HSE06 and PBEsol take part of their force constants from r²SCAN, so the three aren't independent. Scattering by free carriers is left out, and for dopants that give them the measured added resistivity is typically four times r²SCAN's. For other impurities r²SCAN's is typically off by a factor of 1.6, either way. Both missed our pass mark of 1.5. Defects nearly always lower the conductivity, so the tally of signs says little here."], "members": [{"member": "a charge of +2", "r²SCAN": 22.1, "HSE06": 23.2, "PBEsol": 23.6}, {"member": "a charge of 0", "note": "It's rough in HSE06 and PBEsol, for a reason that its own record gives.", "r²SCAN": 73.8, "HSE06": 75.7, "PBEsol": 71.2}], "agreement": {"margin": 1.0, "all methods": {"on_each_member's_sign": {"agree": 2, "disagree": 0}, "on_each_pair's_order": {"agree": 1, "disagree": 0}}, "HSE06 against r²SCAN": {"on_each_member's_sign": {"agree": 2, "disagree": 0}, "on_each_pair's_order": {"agree": 1, "disagree": 0}, "mean_difference": 1.5, "mean_absolute_difference_as_percent_of_the_mean_size": 3.1, "mean_absolute_difference_in_changes_between_members_as_percent_of_their_mean_size": 1.5}, "PBEsol against r²SCAN": {"on_each_member's_sign": {"agree": 2, "disagree": 0}, "on_each_pair's_order": {"agree": 1, "disagree": 0}, "mean_difference": -0.55, "mean_absolute_difference_as_percent_of_the_mean_size": 4.3, "mean_absolute_difference_in_changes_between_members_as_percent_of_their_mean_size": 7.9}}}, {"quantity": "the guest's mean stiffness against being moved alone, as a change in per cent from that of the atom that it replaces", "methods_and_checks": ["Each value is from VASP's force constants in that method, our T-matrix for one defect, and phono3py's Boltzmann equation, with our own sum over the three lowest branches. HSE06 and PBEsol take part of their force constants from r²SCAN, so the three aren't independent. Scattering by free carriers is left out, and for dopants that give them the measured added resistivity is typically four times r²SCAN's. For other impurities r²SCAN's is typically off by a factor of 1.6, either way. Both missed our pass mark of 1.5."], "members": [{"member": "a charge of +2", "r²SCAN": 15.0, "HSE06": 22.0, "PBEsol": 14.0}, {"member": "a charge of 0", "note": "It's rough in HSE06 and PBEsol, for a reason that its own record gives.", "r²SCAN": -21.0, "HSE06": -17.0, "PBEsol": -18.0}], "agreement": {"margin": 2.0, "all methods": {"on_each_member's_sign": {"agree": 2, "disagree": 0}, "on_each_pair's_order": {"agree": 1, "disagree": 0}}, "HSE06 against r²SCAN": {"on_each_member's_sign": {"agree": 2, "disagree": 0}, "on_each_pair's_order": {"agree": 1, "disagree": 0}, "mean_difference": 5.5, "mean_absolute_difference_as_percent_of_the_mean_size": 30.6, "mean_absolute_difference_in_changes_between_members_as_percent_of_their_mean_size": 8.3}, "PBEsol against r²SCAN": {"on_each_member's_sign": {"agree": 2, "disagree": 0}, "on_each_pair's_order": {"agree": 1, "disagree": 0}, "mean_difference": 1.0, "mean_absolute_difference_as_percent_of_the_mean_size": 11.1, "mean_absolute_difference_in_changes_between_members_as_percent_of_their_mean_size": 11.1}}}]}